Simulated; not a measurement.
{"formula": "As2SeS2", "space_group": "P2_1/c", "property": "point defect", "of": {"defect": "S on Se's site"}, "method": {"name": "r²SCAN+rVV10 supercell at one k-point, searched from several starting structures in PBEsol, corrected for its size, and set against HSE06's band edges", "program": "VASP 6.6.1, with our DFT code for the band edges and the permittivity, and pydefect 0.10.1 for the correction"}, "notes": ["Charges from +2 to −2 were calculated, in a supercell of 60 atoms whose images lie 9.5 Å apart. There, at one mean-value k-point, away from Γ, VASP relaxed 17 defect structures with PBEsol, and then, with r²SCAN+rVV10, the best at each charge that the defect held. A relaxation stops, often at its first step in the second functional, once it is predicted to gain under 4 meV more in the first or 8 meV in the second, and that gain is counted. One that runs out of steps may have up to 50 meV left. The size correction (after Kumagai and Oba) uses a static permittivity of 7.8 to 15.4 by axis.", "An electron that might trap itself beside it wasn't sought. Only the nearest neighbours are listed, so longer bonds may be left out.", "The remaining notes are on the crystal's structure and ground state.", "The gap in r²SCAN+rVV10 is typically 20 to 30% too narrow, by our tests."], "caution": "Some of these results are doubtful; see the notes after them.", "values": {"host_band_gap_eV": 1.79, "stable_charges": [0], "transition_levels": [], "formation_energy_with_fermi_level_at_valence_band_top_eV": {"+2": 0.39, "0": 0.04}, "formation_energy_with_fermi_level_in_mid_gap_eV": 0.04, "growth_for_these_energies": {"favours_the_defect": "most", "chemical_potentials_from_elements_at_0_K_eV": {"S": -0.05, "Se": 0.0}, "in_equilibrium_with": ["the phases into which the crystal would decompose, in its place", "solid As₂S₃ from the Materials Project", "solid As₂Se₂S from our own calculations"]}}, "structure": {"cell": {"a": 4.483, "b": 9.459, "c": 11.922, "beta": 107.48}, "sites": [["As", "4e", 0.053, 0.1288, 0.2786], ["As", "4e", 0.288, 0.673, 0.9832], ["Se", "4e", 0.1803, 0.0825, 0.6633], ["S", "4e", 0.0603, 0.7044, 0.5987], ["S", "4e", 0.3688, 0.6313, 0.3831]], "relaxed_in": "r²SCAN+rVV10", "starting_structure": "a calculated one from the Materials Project"}, "ground_state": {"method": "r²SCAN+rVV10", "program": "our DFT code", "energy_above_hull_meV_per_atom": 20, "magnetic_order": "none"}, "notes_on_the_results": {"notes": ["Aligned by the mean electrostatic potential, HSE06's valence-band top lies 0.31 eV below r²SCAN+rVV10's, and its conduction-band bottom 0.25 eV above r²SCAN+rVV10's, whose gap is 1.23 eV with the supercell's settings. Unless it is said below, a deep level stays put while those edges move, so its depth changes by that edge's shift.", "The defect is neutral at every Fermi level, with no level in the gap. No positive state was found to be stable in the gap (though the crossing (+2/0) lies only 0.17 eV inside the valence band).", "At a charge of 0, it has 2 As at 2.31 Å, where Se had 2 As at 2.45 Å.", "At a charge of +2 it or the atoms near it can rearrange, but the best such structure that was found misses being stable by 0.35 eV where it comes nearest: it has 2 As at 2.26 to 2.32 Å, where Se had 2 As at 2.45 Å, and lies 0.3 Å off the site, and one S atom has moved 1.1 Å off its site, and two S have formed a bond of 2.08 Å.", "These energies put the crystal 12 meV per atom above its competing phases of other formulas, which is within the functional's error, so it is taken as level with them, which narrows the chemical potentials' range or fixes them.", "With the Fermi level at the valence-band top, the formation energy is 1.28 eV at a charge of +1. By these runs that charge is never stable, and in a larger cell the defect may not keep it.", "The remaining notes are on the crystal's structure and ground state.", "The crystal's relaxation moved far from the starting structure.", "The crystal lies 20 meV per atom above another structure of this formula, one from our own calculations in space group P2_1/c too but with its atoms arranged differently."], "on_the_method": {"known_error": "This sort of defect wasn't checked systematically, but donors' levels deeper than 0.1 eV were 0.4 eV from measured ones on average, and anion vacancies' 0.6 eV; formation energies were 0.5 eV off for Schottky and Frenkel pairs, nearly all in halides, and a like calculation of neutral oxygen vacancies was 0.8 eV off."}}, "run_times": {"this_property": ["Our DFT code, r²SCAN single point (20 atoms, 20 k-points): 13 s on 4 vCPUs (AMD EPYC).", "Our DFT code, r²SCAN single point (20 atoms, 84 k-points): 14 s on 16 vCPUs (AMD EPYC).", "Our DFT code, r²SCAN single point with band energies, 2 runs (20 atoms, 20 k-points): 9 s (bands at 19 k-points) and 15 s (bands at 63 k-points) on 16 vCPUs (AMD EPYC).", "Our DFT code, HSE06 single point with band energies (20 atoms, 45 k-points, bands at 2 k-points): 3.9 min on 32 vCPUs (AMD EPYC).", "Our DFT code, r²SCAN single point with band energies (20 atoms, 48 k-points, bands at 4 k-points): 9 s on 16 vCPUs (AMD EPYC).", "Our DFT code, r²SCAN DFPT Γ-point phonons, permittivity and Born charges with their ground state (20 atoms, 48 k-points, further k-points of its own for the field's response): 2.5 min on 16 vCPUs (AMD EPYC).", "pydefect, finite-size charge corrections, 15 runs: 2 to 3 s each on 4 vCPUs (AMD EPYC), summing to 40 s.", "Its runs, timed or not, include those on the perfect crystal, and any on an element, but not those behind its hull of competing phases."]}}